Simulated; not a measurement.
{"subject": "Diffusion of one Cu adatom on W(110) with Zr in a quarter of its top layer", "series": ["Adatoms on W(110) with Zr in a quarter of its top layer, in which the adatom changes", "Cu adatoms on W(110), with a solute in a quarter of its top layer, in which the solute changes"], "substrate": "The cell has W₆₀Zr₄ and one adatom, in 10.95 × 10.95 Å at 109°, and is 22.2 Å high. It was cut from the bcc crystal (a = 3.162 Å in r²SCAN+rVV10), with close-packed rows along x, and its lowest 32 atoms are held. The added element's arrangement is a chosen model, p(2×2), and wasn't compared with others, such as mixed, clustered or misfitted ones. The clean slab was relaxed in each semilocal method, also from one random shake, which found nothing lower by over 0.02 eV. No other reconstruction was tried, whatever the real face does.", "method": {"r²SCAN+rVV10": "Plane-wave PAW in the DFT code, with a cutoff of 450 eV (the middle of a smooth one), 3 × 3 k-points centred on Γ, Gaussian smearing of 0.15 eV extrapolated to zero, and a dipole correction. Sites and saddles were run without spin, unless a test of each found a lower magnetic state. Each site and saddle is converged to 0.03 eV/Å on DFT's own forces, and each saddle's DFT curvature along its path is negative or nearly zero, unless a doubt says otherwise. Forces had an SCF tolerance of 1e-6 eV an atom, which is looser than the default. Each energy had the default, and the program's search for lower electronic states.", "PBEsol": "Converged in the same way at its own lattice constant (-0.2%), with a cutoff of 420 eV. Its points began at r²SCAN+rVV10's, and it had no search of its own for other sites or paths.", "RPBE": "Converged in the same way at its own lattice constant (+1.1%), with a cutoff of 420 eV. Its points began at r²SCAN+rVV10's, and it had no search of its own for other sites or paths.", "search": "The learned potential PET-MAD-S v1.6.0, corrected to this case's 15 r²SCAN+rVV10 points, proposed the structures. From 14 unlike places it found 1 site and traced 3 paths between sites, and 2 exchanges with one surface atom, of which DFT followed the lowest if it came within about 0.6 eV of the hops. Every energy here is DFT's, but which sites a saddle joins, and the stability of each point in other directions, rest on that corrected potential. An exchange that DFT didn't follow can still end far below the adatom's lowest site.", "left_out": "The energies have no zero-point or thermal part, and no spin–orbit coupling. The cell is neutral, and the surface has no defects but those named."}, "known_errors": ["No measurement on a strained, capped, alloyed or partly covered metal was compared. Against 87 measured barriers on flat faces, mostly of metals, r²SCAN+rVV10's median error is 26% (0.08 eV), more often too high than too low, which misses our mark of 20%. Between cases that share an adatom or a substrate and differ by over 0.1 eV, it has the right order in 169 of 186 pairs, with a mean error of 47% of the mean difference. The measurements have errors too, and those of different laboratories sometimes differ severalfold. On the 67 that all three have, the median errors are 25% in r²SCAN+rVV10, 26% in PBEsol and 19% in RPBE.", "Against 26 measured adsorption energies of metal atoms, nearly all on metals, r²SCAN+rVV10's median error is 26% (0.53 eV; always guessing the measured median gives 15%), and it binds too strongly in 21. That misses our mark of 10%.", "A harder search from other starts, begun on another potential, was made for 24 random cases of this sort. It changed none of 31 barriers by over 0.03 eV, and 2 more had a value in only one of the searches. Rearranged structures are only met by chance, and it met one over 0.1 eV below the usual search's lowest in 1 of those cases. In one its lowest site was 1.6 eV (20%) higher.", "In 15 random cases on flat metals, two more layers with a finer k-mesh and more vacuum changed barriers by a mean of 0.01 eV (2% of their mean size) and at most 0.03 eV, and adsorption energies by a mean of 0.04 eV (1% or less of their mean size) and at most 0.14 eV. In 1 case the larger cell gave no barrier. In one more the two cells' lowest sites were unlike structures, 2.8 eV apart.", "In 11 random cases on flat metals, a wider cell changed barriers by a mean of 0.01 eV (3% of their mean size) and at most 0.07 eV, and adsorption energies by a mean of 0.04 eV (1% of their mean size) and at most 0.11 eV. In one more the two cells' lowest sites were unlike structures, 1.1 eV apart."], "meanings": "An adsorption energy is from the clean slab and the free atom, and is negative where the atom binds. A barrier for hopping is the highest saddle on the lowest route that was found from the adatom's lowest site to a copy of it, less that site's energy. A structure counts as rearranged, and not as a site, if an atom of the slab has left its place, or if the adatom lies over 2 Å below where it would touch the slab from above (by covalent radii).", "energies_eV": {"barrier for hopping, in the easiest direction": {"r²SCAN+rVV10": 0.797, "PBEsol": 0.772, "RPBE": 0.64}, "adsorption energy": {"r²SCAN+rVV10": -4.032, "PBEsol": -3.967, "RPBE": -3.179}}, "agreement_between_methods": ["The barrier for hopping spans 0.157 eV among these 3 methods, or 21% of their mean size.", "The adsorption energy spans 0.853 eV among these 3 methods, or 23% of their mean size.", "They agree on the sign of each energy that more than one of them gives."], "rates_per_second": {"about": "At 25, 100, 250 and 400 °C, for crossing one copy of that saddle from the site that its barrier counts from, by transition-state theory with no tunnelling or recrossing. Every method takes r²SCAN+rVV10's prefactors, which treat the adatom alone, on a held slab, as a quantum harmonic oscillator. The prefactors haven't been checked against measurements, and an error of 0.1 eV in a barrier changes a rate 49-fold at 25 °C and 5.6-fold at 400 °C.", "hopping, in the easiest direction": {"prefactor": "3.6e12, 3.5e12, 3.5e12, 3.5e12 (from vibrations of 2.6, 2.8 and 5.6 THz at the site, and 2.0 and 5.9 THz across the saddle)", "r²SCAN+rVV10": "1.2e-1, 6.1e1, 7.4e4, 3.8e6", "PBEsol": "3.2e-1, 1.3e2, 1.3e5, 5.9e6", "RPBE": "5.4e1, 8.1e3, 2.4e6, 5.7e7", "fastest_over_slowest": "4.5e2, 1.3e2, 33, 15"}}, "routes_in_r²SCAN+rVV10": {"barrier for hopping, in the easiest direction": "Routes of this height span the whole plane. On the corrected potential one of them has 2 moves, of 3.4 and 3.4 Å, and advances by (-3.7, -5.2) Å."}, "sites_and_saddles_in_r²SCAN+rVV10": {"lowest site": {"place": "0.2 Å from a threefold site", "nearest_neighbours_A": "1 W at 2.56, 2 W at 2.57, 1 Zr at 3.19", "height_over_the_clean_slab's_outermost_atom_A": 1.56, "most_displaced_atom_of_the_slab": "W, by 0.04 Å", "adatom's_Bader_charge_e": -0.35, "adatom's_Hirshfeld_moment_muB": 0.0, "change_in_the_work_function_eV": -0.16, "atoms_around_the_adatom_A": "Cu 0.00 0.00 0.00; W -1.39 0.98 -1.92; W 1.41 0.98 -1.92; W -0.46 -1.65 -1.92; Zr 2.28 -1.61 -1.55; Zr 0.46 3.54 -1.55; Zr -3.19 -1.61 -1.55; W 0.49 -0.34 -4.05"}, "saddle of the hop": {"energy_over_the_lowest_site_eV": 0.797, "place": "0.6 Å from the site atop an atom", "nearest_neighbours_A": "1 W at 2.38, 1 Zr at 2.84", "height_over_the_clean_slab's_outermost_atom_A": 1.9, "most_displaced_atom_of_the_slab": "W, by 0.02 Å", "adatom's_Bader_charge_e": -0.27, "adatom's_Hirshfeld_moment_muB": 0.0, "change_in_the_work_function_eV": -0.25, "adatom's_rough_share_of_the_motion_along_the_path": 0.98, "atoms_around_the_adatom_A": "Cu 0.00 0.00 0.00; W 0.66 0.03 -2.29; Zr -2.10 0.04 -1.91; W -0.27 2.62 -2.25; W -1.17 -2.53 -2.26; W 1.57 -2.54 -2.26; Zr 3.38 0.05 -1.89"}}, "clean_surface": {"work_function_eV": {"r²SCAN+rVV10": 4.57, "PBEsol": 4.48, "RPBE": 4.26}, "top_layer's_d_band_centre_from_the_Fermi_level_eV": {"r²SCAN+rVV10": {"W": 0.19, "Zr": 1.6}}}, "free_atom": {"moment_muB": {"r²SCAN+rVV10": 1.0, "PBEsol": 1.0, "RPBE": 1.0}}, "run_times": ["r²SCAN+rVV10 relaxation of a bulk metal in the DFT code (1 atoms): 9 s on 8 vCPUs (AMD EPYC).", "r²SCAN+rVV10 relaxation of a clean slab (64 atoms): 377 s on 16 vCPUs (AMD EPYC).", "search for sites and paths on the learned potential PET-MAD-S v1.6.0 (65 atoms): 246 s on 8 vCPUs (AMD EPYC).", "r²SCAN+rVV10 single points that steer the search in the DFT code, 3 runs (65 atoms): 185 to 581 s each on 16 vCPUs (AMD EPYC 9755, Intel Xeon).", "search for sites and paths on the learned potential PET-MAD-S v1.6.0, corrected to the DFT points so far, 2 runs (65 atoms): 234 to 308 s each on 8 vCPUs (AMD EPYC).", "r²SCAN+rVV10 points that settle a minimum, and its search for lower states, in the DFT code (65 atoms): 1,168 s on 16 vCPUs (AMD EPYC 9755).", "r²SCAN+rVV10 points that settle a saddle, and its search for lower states, in the DFT code (65 atoms): 488 s on 16 vCPUs (AMD EPYC 9R45).", "r²SCAN+rVV10 single point of a clean slab, with the search for lower states, in the DFT code (64 atoms): 601 s on 16 vCPUs (Intel Xeon).", "r²SCAN+rVV10 states of a free atom in the DFT code (1 atoms): 31 s on 8 vCPUs (AMD EPYC).", "r²SCAN+rVV10 single points for the adatom's vibrations in the DFT code, 2 runs (65 atoms): 249 to 374 s each on 16 vCPUs (AMD EPYC, Intel Xeon 6975P-C).", "PBEsol relaxation of a bulk metal in the DFT code (1 atoms): 8 s on 8 vCPUs (AMD EPYC).", "PBEsol relaxation of a clean slab, 2 runs (64 atoms): 26 to 227 s each on 16 vCPUs (AMD EPYC, Intel Xeon 6975P-C).", "PBEsol single point of a clean slab, with the search for lower states, in the DFT code (64 atoms): 391 s on 16 vCPUs (Intel Xeon).", "PBEsol states of a free atom in the DFT code (1 atoms): 11 s on 8 vCPUs (AMD EPYC).", "PBEsol points that settle a minimum, and its search for lower states, in the DFT code (65 atoms): 216 s on 16 vCPUs (AMD EPYC 9R45).", "PBEsol points that settle a saddle, and its search for lower states, in the DFT code (65 atoms): 800 s on 16 vCPUs (Intel Xeon).", "RPBE relaxation of a bulk metal in the DFT code (1 atoms): 7 s on 8 vCPUs (AMD EPYC).", "RPBE relaxation of a clean slab, 2 runs (64 atoms): 24 to 621 s each on 16 vCPUs (AMD EPYC, Intel Xeon).", "RPBE single point of a clean slab, with the search for lower states, in the DFT code (64 atoms): 670 s on 16 vCPUs (Intel Xeon Platinum 8375C).", "RPBE states of a free atom in the DFT code (1 atoms): 11 s on 8 vCPUs (AMD EPYC).", "RPBE points that settle a minimum, and its search for lower states, in the DFT code (65 atoms): 396 s on 16 vCPUs (Intel Xeon 6975P-C).", "RPBE points that settle a saddle, and its search for lower states, in the DFT code (65 atoms): 570 s on 16 vCPUs (Intel Xeon Platinum 8488C)."]}